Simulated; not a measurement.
{"formula": "AlSiP3", "space_group": "Pnma", "property": "point defect", "of": {"defect": "interstitial H"}, "method": {"name": "DD-RSH-CAM supercell at one k-point, with the atoms held where r²SCAN left them after a search in PBEsol, and corrected for its size", "program": "VASP 6.6.1, with our DFT code for the band gap and the permittivities, and pydefect 0.10.1 for the correction", "known_error": "Hydrogen's levels were 0.13 eV from measured ones on average in eight semiconductors."}, "notes": ["Charges from +1 to −1 were calculated, in a supercell of 80 atoms whose images lie 11.8 Å apart. There, at one mean-value k-point, away from Γ, VASP relaxed 13 defect structures with PBEsol, and then, with r²SCAN, the best at each charge that the defect held. A relaxation stops, often at its first step in the second functional, once it is predicted to gain under 4 meV more in the first or 8 meV in the second, and that gain is counted. One that runs out of steps may have up to 50 meV left. The size correction (after Kumagai and Oba) uses a static permittivity of 15 to 22 by axis.", "Only its likeliest places were calculated, so a lower one may have been missed. Only the nearest neighbours are listed, so longer bonds may be left out."], "values": {"host_band_gap_eV": 0.79, "stable_charges": [1, -1], "transition_levels": [{"charges": "+1/-1", "above_valence_band_eV": 0.67, "below_conduction_band_eV": 0.12}]}, "structure": {"cell": {"a": 5.886, "b": 9.886, "c": 6.114}, "sites": [["Al", "4a", 0, 0, 0], ["Si", "4c", 0.0001, 0.25, 0.4378], ["P", "4c", 0.1136, 0.25, 0.0878], ["P", "8d", 0.1101, 0.0588, 0.6068]], "relaxed_in": "r²SCAN", "starting_structure": "a measured one from the Crystallography Open Database"}, "ground_state": {"method": "r²SCAN", "program": "our DFT code", "energy_above_hull_meV_per_atom": 12, "magnetic_order": "none"}, "notes_on_the_results": {"notes": ["VASP then ran DD-RSH-CAM on two of the defect's structures and on the perfect cell, with the atoms held. Those are the states that were stable in r²SCAN or might become so, and the hybrid hasn't tested any other charge. The valence-band top is the perfect cell's highest level, moved by r²SCAN's step from its k-point to the true top, and the gap of 0.8 eV is DD-RSH-CAM's by our DFT code. DD-RSH-CAM's share of exact exchange falls from 100% at short range to 8% at long range, which is the inverse of the crystal's electronic permittivity, and is half way between at 0.4 Å.", "As the Fermi level rises through the gap, the defect's charge goes from +1 to −1. (+1/−1) lies 0.67 eV above the valence-band top and 0.12 eV below the conduction-band bottom. It takes more than one electron at once (negative U), and there the charge 0 lies 0.10 eV higher by a hydrogen-like estimate.", "Counting from the valence-band top, the study from r²SCAN's energies, in HSE06's gap of 0.9 eV, has (+1/−1) at 0.72 eV. That puts (+1/−1) 0.15 eV below HSE06's conduction-band bottom.", "At a charge of +1, it has 1 P at 1.43 Å. At a charge of −1, it has 1 Si at 1.56 Å.", "The remaining notes are on the crystal's structure and ground state.", "At its size, the gap in r²SCAN is typically 20 to 40% too narrow, by our tests, and can be under half the real one."]}, "run_times": {"this_property": ["Our DFT code, r²SCAN DFPT permittivity and Born charges with their ground state (20 atoms, 48 k-points, 280-point k-mesh for the density and further k-points of its own for the field's response): 68 s on 16 vCPUs (AMD EPYC).", "Our DFT code, RPA@r²SCAN dielectric matrix at one q-point with its ground state (20 atoms, 2 k-points, 1,484 empty bands, 150 eV screening cutoff): 58 s on 16 vCPUs (AMD EPYC).", "Our DFT code, DD-RSH-CAM single point (20 atoms, 75 k-points): 2.8 min on 16 vCPUs (AMD EPYC).", "Our DFT code, DD-RSH-CAM's screened stand-in single point with band energies (20 atoms, 75 k-points, bands at 6 k-points): 5.3 min on 16 vCPUs (AMD EPYC).", "Our DFT code, r²SCAN single point (20 atoms, 36 k-points): 7 s on 4 vCPUs (AMD EPYC).", "Our DFT code, HSE06 single point with band energies (20 atoms, 75 k-points, bands at 6 k-points): 4.6 min on 16 vCPUs (AMD EPYC).", "Our DFT code, r²SCAN single point with band energies (20 atoms, 75 k-points, bands at 4 k-points): 11 s on 4 vCPUs (AMD EPYC).", "Our DFT code, r²SCAN DFPT Γ-point phonons, permittivity and Born charges with their ground state (20 atoms, 48 k-points, 280-point k-mesh for the density and further k-points of its own for the field's response): 88 s on 16 vCPUs (AMD EPYC).", "pydefect, finite-size charge corrections, 15 runs: 2 to 3 s each on 4 vCPUs (AMD EPYC), summing to 43 s.", "Its runs, timed or not, include those on the perfect crystal, and the semilocal search for the defect's structures."]}}